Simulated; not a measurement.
{"formula": "V3WMn2", "space_group": "P4/mmm", "property": "optical response and colour of a metal", "method": {"name": "r²SCAN", "program": "dft", "known_error": "In our tests on 21 metals, its reflectance near 633 nm missed the measured one by 4 percentage points in the median, but by 19 to 28 in copper, TiN and AuAl₂, and in an earlier test by 38 in VN."}, "notes": ["The spectrum is that of independent particles, without local fields or spin–orbit coupling. The free electrons' damping isn't calculated, but taken as 0.1 eV. The transitions between bands are smeared by 0.1 eV, and their lifetimes, which would smooth peaks and dips, are left out.", "A reflectance is a flat surface's at normal incidence, and the colour is that of its mirror reflection in daylight. They and ε are means over polarisations. The film is free-standing and has that mean ε, and the sunlight is AM1.5G. The sphere is far smaller than the wavelength, and a value for a range is a mean over photon energy. The dip is the lowest clear local minimum from 390 to 750 nm, and its place is only rough.", "These are the figures of the magnetic order that is given, and can change much with that order. The plasma energy and colour can be far off if the moments are false.", "The lowest plasmon is taken as the first energy at which ε₁ rises through zero with an ε₂ under 2, or under 5 if that zero is sharp. The strongest peak of energy loss can lie far higher. Over 8 eV ε₁ often grazes zero, so the plasmon can be many eV wide, and another zero could have counted. Its energy hasn't been tested against measurement.", "The remaining notes are on the crystal's structure and ground state.", "r²SCAN can give a metal moments that are too large, or that the real one lacks, and can choose the wrong order.", "r²SCAN's large moments on V made several metals' volumes over 5% too large in our tests."], "structure": {"cell": {"a": 3.019, "c": 9.024}, "sites": [["V", "1a", 0, 0, 0], ["V", "2g", 0, 0, 0.3296], ["W", "1d", 0.5, 0.5, 0.5], ["Mn", "2h", 0.5, 0.5, 0.1615]], "relaxed_in": "r²SCAN", "starting_structure": "a calculated one from the Alexandria database"}, "values": {"unscreened_plasma_energy_of_free_electrons_eV": 3.67, "least_unscreened_plasma_energy_over_polarisations_eV": 1.33, "polarisation_of_plasmon_and_onset": "across c", "lowest_plasmon_eV": 15.48, "interband_onset_eV": null, "reflectance_percent": {"450 nm": 53, "550 nm": 55, "633 nm": 59, "650 nm": 59}, "permittivity_at_633_nm": {"ε1": 1.6, "ε2": 29}, "dip_in_reflectance": {"wavelength_nm": 480, "reflectance_percent": 52}, "interband_ε2": {"0.5 eV": 69, "0.75 eV": 37, "1 eV": 40, "1.25 eV": 39, "1.5 eV": 37, "2 eV": 28, "3 eV": 23, "5 eV": 12}, "colour_CIELAB": {"L*": 79, "a*": 2, "b*": 3, "C*": 3}, "sunlight_absorbed_by_an_opaque_piece_percent": 40, "daylight_through_a_10_nm_film_percent": 18, "width_of_hyperbolic_range_eV": 0.0, "absorption_of_a_small_sphere_in_water_um2_per_um3": {"400 to 700 nm": 10, "700 to 1350 nm": 3.6}, "mean_interband_ε2_from_800_to_2500_nm": 42}, "ground_state": {"method": "r²SCAN", "program": "dft", "energy_above_hull_meV_per_atom": 30, "magnetic_order": "antiferromagnetic"}, "notes_on_the_results": {"notes": ["The free electrons' plasma energy is 3.67 eV (4.4 across c and 1.3 along c). The plasmon is given for light polarised across c, where the crystal conducts best. That polarisation's ε₁ first rises through zero at 0.95 eV, but with an ε₂ of 34 that is too damped to count as a plasmon. The lowest zero that is sharp, or has little loss, is the plasmon at 15.48 eV.", "For light polarised across c, the ε₂ of the transitions between bands is already over 1 at 0.3 eV, the lowest energy that is looked at, so no onset is given. A clear window, in which it stays under 1 just above the plasmon, is looked for only where the plasmon lies under 5 eV.", "At 633 nm, depending on the polarisation, it reflects 58% across c and 60% along c, a contrast of 2 points.", "The absorption of a small sphere of it in water has no strong, clear peak between 0.5 and 5 eV, but rises to 39 μm² per μm³ by 5 eV. The sphere's plasmon needs ε₁ near −3.5 and a small ε₂.", "From 0.3 eV, the lowest energy that is looked at, to 0.95 eV, ε₁ is negative for one polarisation and positive for another, and that is the widest of several such stretches. But to count as hyperbolic it has to be larger in size than ε₂ in both, and no such range is 0.05 eV wide. Within that stretch it comes nearest at 0.68 eV, where ε is −31 + 55i across c and 26 + 34i along c."]}, "run_times": {"this_property": ["r²SCAN single point with independent-particle optics (12 atoms, 512 k-points, 128-point k-mesh for the optics, 198 bands, k·p interpolation between the k-points, spin-polarised): 95 s on 16 vCPUs (AMD EPYC)."]}}